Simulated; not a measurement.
{"formula": "La2Co3IrSi4", "space_group": "P-4m2", "property": "plasma frequency and Fermi velocity", "method": {"name": "r²SCAN", "program": "The DFT code and BoltzTraP2 26.3.1", "known_error": "In our tests on 28 metals, its plasma frequencies missed the measured ones by 13% in the median and were mostly too high, most of all in the magnets Fe and FeSn, at 1.7 and 2.6 times the measured."}, "notes": ["The sums over the Fermi surface are at 300 K, without spin–orbit coupling, averaged over magnetic domains. The plasma frequency is Drude's, unscreened. All electrons are taken to have one mean free path λ, which isn't calculated. Correlations that make electrons heavier are left out.", "These are the figures of the magnetic order that is given, and can change much with that order.", "The remaining notes are on the crystal's structure and ground state.", "r²SCAN puts the magnetic metals Cr, Fe and Co too low in energy beside many of their compounds, so one that has been made can seem unstable, most of all where that element is among its competing phases.", "r²SCAN can give a metal moments that are too large, or that the real one lacks, and can choose the wrong order."], "caution": "Some of these results are doubtful; see the notes after them.", "structure": {"cell": {"a": 4.031, "c": 10.187}, "sites": [["La", "2g", 0, 0.5, 0.2419], ["Co", "1a", 0, 0, 0], ["Co", "1b", 0.5, 0.5, 0], ["Co", "1c", 0.5, 0.5, 0.5], ["Ir", "1d", 0, 0, 0.5], ["Si", "2g", 0, 0.5, 0.6187], ["Si", "2g", 0, 0.5, 0.8926]], "relaxed_in": "r²SCAN", "starting_structure": "a guess, made by putting other elements into another crystal's structure, and relaxing or resizing it with learned potentials"}, "values": {"plasma_frequency_eV": 3.27, "rms_fermi_velocity_1e5_m_per_s": 3.92, "resistivity_times_mean_free_path_1e-16_ohm_m2": 19.2, "lowest_plasma_frequency_eV": 2.75, "highest_plasma_frequency_eV": 4.11, "resistivity_times_mean_free_path_along_best_axis_1e-16_ohm_m2": 12.9, "resistivity_times_mean_free_path_along_worst_axis_1e-16_ohm_m2": 25.4}, "ground_state": {"method": "r²SCAN", "program": "dft", "energy_above_hull_meV_per_atom": 1, "magnetic_order": "antiferromagnetic", "kind_of_order_is_decided_in_this_method": false}, "notes_on_the_results": {"notes": ["The plasma frequency is 2.75 eV in the ab plane and 4.11 along c, with a root mean square of 3.27. On their own k-mesh, these sums have 0.44 states per eV and atom at the Fermi level.", "The resistivity times λ is 25.4 × 10⁻¹⁶ Ω m² in the ab plane and 12.9 along c, with a harmonic mean of 19.2.", "A check of the slopes at some points suggests that the interpolation makes the plasma frequency about 5% too low.", "The remaining notes are on the crystal's structure and ground state.", "The magnetic order is undecided, since the lowest states are too close to rank with confidence.", "In its magnetic order, a distortion strains the crystal by up to 0.5%, which is averaged out in the structure that is given."]}, "run_times": {"this_property": ["r²SCAN single point with band energies, 67 runs (20 atoms, 288 k-points, spin-polarised): from 69 s (bands at 50 k-points) to 4.1 min (bands at 394 k-points) on 16 vCPUs, summing to 3.5 h.", "BoltzTraP2, band interpolation and Boltzmann transport, 5 runs (20 atoms): from 4 s (24 bands, 50 irreducible k-points) to 23 s (24 bands, 1,932 irreducible k-points) on 4 vCPUs (Intel Xeon), summing to 43 s.", "BoltzTraP2, band interpolation and Boltzmann transport, 2 runs (20 atoms, 24 bands): 2.6 min (5,194 irreducible k-points) and 16 min (14,586 irreducible k-points) on 32 vCPUs.", "Together these used 66 vCPU-hours."]}}